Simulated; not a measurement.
{"formula": "HfZrCu6", "space_group": "R-3", "property": "Bader charges", "method": {"name": "r²SCAN, with Bader's analysis of the density", "program": "our DFT code", "known_error": "In our tests on over 100 crystals, our DFT code's and VASP's mean charges of an element differed by 0.01 e in the median, and by about 0.3 e at most, in perchlorates, where our DFT code's match a calculation with all the electrons."}, "notes": ["A Bader charge is not an oxidation state: in a salt it's usually smaller, and in an alloy it also counts how the atoms share the space.", "Our own script averages the atoms' charges, and gives any maximum of the density on a bond between two like atoms of a non-metal or metalloid to those atoms.", "Electrons between the atoms, as in an electride, count as an atom's unless the density has a maximum there.", "The values leave out spin–orbit coupling."], "structure": {"cell": {"a": 7.422, "c": 7.124}, "sites": [["Hf", "3a", 0, 0, 0], ["Zr", "3b", 0, 0, 0.5], ["Cu", "18f", 0.0016, 0.296, 0.7511]], "relaxed_in": "r²SCAN", "starting_structure": "a calculated one from the Alexandria database"}, "values": {"mean_charges_e": {"Hf": 1.55, "Zr": 1.54, "Cu": -0.52}, "mean_basin_volumes_Å3": {"Hf": 14.1, "Zr": 13.9, "Cu": 14.2}}, "ground_state": {"method": "r²SCAN", "program": "our DFT code", "energy_above_hull_meV_per_atom": 81, "magnetic_order": "none"}, "run_times": {"this_property": ["Our DFT code, r²SCAN single point with Bader charges (8 atoms, 10×10×10 k-mesh): 19 s on 16 vCPUs (Intel Xeon)."]}}